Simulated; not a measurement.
{"formula": "Hg2GeSiP4", "space_group": "I-4", "property": "phonon spectrum", "method": {"name": "harmonic phonons by finite displacements in r²SCAN", "program": "The DFT code for the forces and phonopy 4.13 for the interpolation, with our own scripts for the force constants and sums", "known_error": "In our tests of r²SCAN on insulators without moments, the highest optical frequency at Γ, without any longitudinal shift, was typically 1.3% from the measured one (91 crystals) and the entropy at 298 K 1.2% (62), with nine in ten within about 6 and 4%, but one soft polar mode was 30% too low."}, "notes": ["The force constants are from frozen waves at 4 distinct wavevectors, on a superlattice that is at least 11 Å across.", "The LO–TO splitting is from Born charges and ε∞ found by perturbation theory with r²SCAN.", "The optical frequencies at Γ are without the shift of the longitudinal modes.", "The sums over the modes are given whether or not the crystal survives to each temperature, and leave out anharmonicity and thermal expansion.", "An instability between the calculated wavevectors could be missed, as could a weak one to a uniform strain.", "The Debye temperature is that of a Debye spectrum with the same mean frequency, and can lie far from the usual one, which rests on the sound waves.", "The dispersion's lines are in the reciprocal axes of the conventional cell, and run from Γ up to the wave that doubles the primitive cell. A point with * is interpolated, which is least sure for the lowest branches, and can make a real mode imaginary. At ζ = 0 the longitudinal modes have their shift for that direction.", "Wavevectors q are in the reciprocal axes of the conventional cell.", "The values leave out spin–orbit coupling."], "caution": "The crystal's structure or ground state is in some doubt; see the notes after the results.", "structure": {"cell": {"a": 5.691, "c": 10.748}, "sites": [["Hg", "2a", 0, 0, 0], ["Hg", "2c", 0, 0.5, 0.25], ["Ge", "2b", 0, 0, 0.5], ["Si", "2d", 0, 0.5, 0.75], ["P", "8g", 0.2124, 0.2562, 0.628]], "relaxed_in": "r²SCAN", "starting_structure": "a calculated one from the Open Quantum Materials Database"}, "values": {"has_imaginary_modes": false, "highest_frequency_cm-1": 472, "optical_frequencies_at_gamma_cm-1": [43, 43, 58, 67, 108, 108, 201, 201, 245, 278, 278, 289, 300, 313, 352, 352, 364, 366, 456, 456, 459], "highest_longitudinal_frequency_at_gamma_cm-1": 472, "frequencies_at_zone_boundary_cm-1": {"q = (0, 0, 1)": [35, 35, 48, 49, 53, 53, 116, 116, 151, 203, 209, 209, 269, 269, 285, 286, 341, 341, 360, 360, 388, 465, 465, 468], "q = (1/2, 1/2, 0)": [36, 36, 46, 47, 54, 58, 117, 118, 145, 186, 221, 227, 269, 274, 282, 292, 332, 347, 354, 367, 383, 456, 462, 467], "q = (1/2, 0, 1/2)": [38, 43, 45, 59, 60, 70, 110, 125, 143, 196, 213, 223, 256, 275, 288, 299, 316, 345, 359, 367, 378, 449, 466, 470]}, "dispersion_cm-1": {"(ζ, 0, 0)": {"ζ = 0": [0, 0, 0, 43, 43, 58, 67, 108, 113, 201, 205, 245, 278, 281, 289, 300, 313, 352, 359, 364, 366, 456, 459, 470], "ζ = 1/4*": [29, 34, 45, 46, 58, 59, 86, 115, 118, 199, 206, 239, 266, 279, 294, 299, 313, 346, 360, 365, 371, 452, 462, 470], "ζ = 1/2*": [35, 43, 47, 52, 63, 73, 112, 126, 137, 194, 212, 228, 254, 278, 286, 298, 318, 342, 361, 367, 377, 449, 466, 470], "ζ = 3/4*": [37, 41, 49, 50, 58, 62, 117, 124, 148, 197, 211, 218, 259, 271, 286, 293, 330, 341, 361, 366, 384, 457, 466, 470], "ζ = 1": [35, 35, 48, 49, 53, 53, 116, 116, 151, 203, 209, 209, 269, 269, 285, 286, 341, 341, 360, 360, 388, 465, 465, 468]}, "(ζ, ζ, 0)": {"ζ = 0": [0, 0, 0, 43, 43, 58, 67, 108, 113, 201, 205, 245, 278, 281, 289, 300, 313, 352, 359, 364, 366, 456, 459, 470], "ζ = 1/8*": [25, 25, 38, 46, 48, 58, 77, 111, 115, 202, 203, 242, 271, 280, 294, 299, 313, 349, 359, 365, 369, 456, 458, 470], "ζ = 1/4*": [36, 39, 40, 47, 60, 67, 100, 116, 126, 198, 205, 235, 263, 280, 291, 298, 317, 346, 361, 364, 373, 455, 462, 468], "ζ = 3/8*": [35, 38, 45, 51, 56, 62, 114, 119, 140, 190, 214, 230, 263, 281, 283, 294, 326, 347, 358, 366, 379, 456, 462, 466], "ζ = 1/2": [36, 36, 46, 47, 54, 58, 117, 118, 145, 186, 221, 227, 269, 274, 282, 292, 332, 347, 354, 367, 383, 456, 462, 467]}, "(0, 0, ζ)": {"ζ = 0": [0, 0, 0, 43, 43, 58, 71, 108, 108, 201, 201, 253, 278, 278, 296, 300, 313, 352, 352, 364, 367, 456, 456, 472], "ζ = 1/4*": [16, 16, 31, 43, 43, 57, 78, 109, 109, 202, 202, 248, 277, 277, 293, 299, 316, 353, 353, 359, 374, 458, 458, 471], "ζ = 1/2*": [29, 29, 44, 46, 46, 54, 103, 111, 111, 206, 206, 234, 274, 274, 289, 295, 323, 354, 356, 356, 381, 460, 460, 470], "ζ = 3/4*": [34, 34, 47, 50, 50, 51, 114, 114, 134, 208, 208, 215, 271, 271, 285, 289, 332, 349, 359, 359, 386, 464, 464, 469], "ζ = 1": [35, 35, 48, 49, 53, 53, 116, 116, 151, 203, 209, 209, 269, 269, 285, 286, 341, 341, 360, 360, 388, 465, 465, 468]}}, "density_of_states": {"bin_width_cm-1": 25, "percent_of_modes": [0, 14, 11, 1, 8, 4, 0, 3, 6, 3, 6, 10, 3, 5, 9, 4, 0, 0, 12]}, "mean_frequency_cm-1": 232, "mean_frequency_by_element_cm-1": {"Hg": 63, "Ge": 190, "Si": 343, "P": 299}, "debye_temperature_of_the_mean_frequency_K": 445, "widest_gap_cm-1": 61, "branch_groups": [{"branches": 9, "range_cm-1": [0, 151], "kinetic_energy_percent": {"Hg": 63, "Ge": 20, "P": 13}}, {"branches": 7, "range_cm-1": [186, 300], "kinetic_energy_percent": {"P": 74, "Si": 14}}, {"branches": 5, "range_cm-1": [313, 388], "kinetic_energy_percent": {"P": 85, "Ge": 13}}, {"branches": 3, "range_cm-1": [449, 472], "kinetic_energy_percent": {"Si": 55, "P": 45}}], "zero_point_energy_meV_per_atom": 43.2, "vibrational_free_energy_meV_per_atom": {"50 K": 42, "100 K": 38, "200 K": 19, "298 K": -8, "600 K": -133, "1000 K": -356}, "vibrational_entropy_J_per_K_mol_atoms": {"50 K": 5.4, "100 K": 11.8, "200 K": 22.7, "298 K": 30.9, "600 K": 47.2, "1000 K": 59.6}, "isochoric_heat_capacity_J_per_K_mol_atoms": {"50 K": 6.9, "100 K": 12.2, "200 K": 19.1, "298 K": 21.9, "600 K": 24.1, "1000 K": 24.6}, "isochoric_specific_heat_at_298_K_J_per_g_K": 0.279, "mean_on_site_force_constant_N_per_m": {"Hg": 78, "Ge": 200, "Si": 226, "P": 181}, "rms_displacement_along_one_axis_at_298_K_Å": {"Hg": 0.127, "Ge": 0.085, "Si": 0.084, "P": 0.091}, "rms_displacement_along_one_axis_at_0_K_Å": {"Hg": 0.041, "Ge": 0.041, "Si": 0.048, "P": 0.048}, "rms_displacement_by_axis_at_298_K_Å": {"Hg": {"c": 0.133, "perpendicular to c": 0.125}, "Ge": {"c": 0.084, "perpendicular to c": 0.085}, "Si": {"c": 0.083, "perpendicular to c": 0.084}, "P": {"c": 0.094, "perpendicular to c": 0.089}}}, "ground_state": {"method": "r²SCAN", "program": "dft", "energy_above_hull_meV_per_atom": 4, "magnetic_order": "none"}, "notes_on_the_results": {"notes": ["The zone's boundary is listed only where a wave doubles the cell. The softest mode there has 93% of its kinetic energy on Hg, and moves the atoms mostly perpendicular to c. Hg moves furthest.", "The remaining notes are on the crystal's structure and ground state.", "Without spin–orbit coupling, a narrow gap in r²SCAN of a compound of Sb, Te, Hg or Tl can be too wide as well as too narrow."]}, "run_times": {"this_property": ["r²SCAN single point (8 atoms, 288 k-points): 18 s on 4 vCPUs (AMD EPYC).", "r²SCAN single point, 58 runs: from 10 s (8 atoms, 288 k-points) to 38 s (16 atoms, 144 k-points) on 16 vCPUs, summing to 20 min.", "r²SCAN DFPT permittivity and Born charges with their ground state (8 atoms, 128 k-points, 432-point k-mesh for the density and further k-points of its own for the field's response): 77 s on 16 vCPUs (AMD EPYC).", "phonopy, phonon spectrum and thermal properties from given force constants (8 atoms): 2 s on 4 vCPUs (AMD EPYC).", "phonopy, phonon density of states from given force constants (8 atoms): 2 s on 4 vCPUs (AMD EPYC).", "phonopy, phonon dispersion from given force constants (8 atoms): 2 s on 4 vCPUs (AMD EPYC).", "Together these used 5.7 vCPU-hours."]}}